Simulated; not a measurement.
{"formula": "MgPdPt", "space_group": "Pnma", "property": "optical response and colour of a metal", "method": {"name": "r²SCAN", "program": "dft", "known_error": "In our tests on 21 metals, its reflectance near 633 nm missed the measured one by 4 percentage points in the median, but by 19 to 28 in copper, TiN and AuAl₂, and in an earlier test by 38 in VN."}, "notes": ["The spectrum is that of independent particles, without local fields or spin–orbit coupling. The free electrons' damping isn't calculated, but taken as 0.1 eV. The transitions between bands are smeared by 0.1 eV, and their lifetimes, which would smooth peaks and dips, are left out.", "A reflectance is a flat surface's at normal incidence, and the colour is that of its mirror reflection in daylight. They and ε are means over polarisations. The film is free-standing and has that mean ε, and the sunlight is AM1.5G. The sphere is far smaller than the wavelength, and a value for a range is a mean over photon energy.", "The lowest plasmon is taken as the first energy at which ε₁ rises through zero with an ε₂ under 2, or under 5 if that zero is sharp."], "values": {"unscreened_plasma_energy_of_free_electrons_eV": 4.33, "least_unscreened_plasma_energy_over_polarisations_eV": 3.93, "polarisation_of_plasmon_and_onset": "along c", "lowest_plasmon_eV": null, "interband_onset_eV": null, "reflectance_percent": {"450 nm": 54, "550 nm": 58, "633 nm": 61, "650 nm": 61}, "permittivity_at_633_nm": {"ε1": -6.9, "ε2": 21}, "interband_ε2": {"0.5 eV": 64, "0.75 eV": 44, "1 eV": 33, "1.25 eV": 29, "1.5 eV": 25, "2 eV": 20, "3 eV": 11, "5 eV": 5.5}, "plasmonic_quality_−ε1/ε2_at_633_nm": 0.32, "colour_CIELAB": {"L*": 81, "a*": 1, "b*": 4, "C*": 4}, "sunlight_absorbed_by_an_opaque_piece_percent": 38, "daylight_through_a_10_nm_film_percent": 25, "width_of_hyperbolic_range_eV": 0.0, "absorption_of_a_small_sphere_in_water_um2_per_um3": {"400 to 700 nm": 18, "700 to 1350 nm": 5.1}, "mean_interband_ε2_from_800_to_2500_nm": 36}, "structure": {"cell": {"a": 4.881, "b": 4.503, "c": 8.473}, "sites": [["Mg", "4c", 0.1567, 0.25, 0.1482], ["Pd", "4c", 0.1579, 0.25, 0.4891], ["Pt", "4c", 0.1717, 0.25, 0.8225]], "relaxed_in": "r²SCAN", "starting_structure": "a calculated one from the Alexandria database"}, "ground_state": {"method": "r²SCAN", "program": "dft", "energy_above_hull_meV_per_atom": 57, "magnetic_order": "none"}, "notes_on_the_results": {"notes": ["The free electrons' plasma energy is 4.33 eV (3.9 along a, 4.2 along b and 4.8 along c). The plasmon is given for light polarised along c, where the crystal conducts best. That polarisation's ε₁ first rises through zero at 7.05 eV, but with an ε₂ of 2.9 that is too damped to count as a plasmon. With such a loss a zero counts only if its width is under a fifth of its energy, and this one's width is 2.91 eV. That polarisation has no plasmon up to 24 eV.", "For light polarised along c, the ε₂ of the transitions between bands is already over 1 at 0.3 eV, the lowest energy that is looked at, so no onset is given.", "At 633 nm, depending on the polarisation, it reflects 64% along a, 58% along b and 63% along c, a contrast of 6 points.", "The absorption of a small sphere of it in water has no strong, clear peak between 0.5 and 5 eV, but rises to 86 μm² per μm³ by 5 eV. The sphere's plasmon needs ε₁ near −3.5 and a small ε₂.", "From 7.06 eV to 7.29 eV, ε₁ is negative for one polarisation and positive for another, and that is the widest of several such stretches. But to count as hyperbolic it has to be larger in size than ε₂ in both, and no such range is 0.05 eV wide. Within that stretch it comes nearest at 7.17 eV, where ε is −0.25 + 2.7i along a, 0.16 + 3.2i along b and 0.27 + 2.8i along c."]}, "run_times": {"this_property": ["r²SCAN single point with independent-particle optics (12 atoms, 336 k-points, 168-point k-mesh for the optics, 191 bands, k·p interpolation between the k-points): 2.3 min on 4 vCPUs (AMD EPYC)."]}}